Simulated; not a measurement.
{"formula": "Li2UPuF8", "space_group": "I-4", "property": "effective masses", "method": {"name": "r²SCAN+U without spin–orbit coupling or phonons, as the bare bands' conductivity masses, averaged over each edge's carriers at 300 K", "program": "The DFT code and BoltzTraP2 26.3.1"}, "notes": ["A carrier's mass is the harmonic mean over directions.", "The distance to the next band is the least at one k-point, among the states within 0.1 eV of the edge.", "The masses are averaged over magnetic domains.", "The moments are held in their order, which a real crystal may have lost at 300 K. Another order, even of nearly the same energy, can halve or double a heavy mass.", "Values are capped at 50 mₑ. A heavier mass is only rough, and the interpolation's noise can make it far too light.", "These masses can depend strongly on the U, and with the same U two codes differed by a quarter in one of our tests. Real carriers in such a crystal may hop as small polarons, which are left out.", "In reality an actinide's 5f bands are much changed by spin–orbit coupling and by correlation, which are left out, so the figures for any edge that is made of them are only a rough guide.", "The remaining notes are on the crystal's structure and ground state.", "A partly filled 5f shell has several states in r²SCAN, and a calculation can end in one that is up to 0.1 eV per atom above the lowest, with another gap and another ranking of the magnetic orders.", "The ground state's moments on uranium and plutonium are the spins alone, without the orbital moments that spin–orbit coupling brings. The real moments on uranium and plutonium, and their order, may be quite different, or they may vanish.", "r²SCAN puts the filled 5f levels of plutonium too high and the empty ones too low, so the real gap may be much wider than r²SCAN's, as it was by 1.5 to 2 eV in our tests of three dioxides.", "r²SCAN+U can choose the wrong magnetic order, or give one to a crystal that really has none."], "caution": "Some of these results are doubtful; see the notes after them.", "structure": {"cell": {"a": 5.288, "c": 11.53}, "sites": [["Li", "2a", 0, 0, 0], ["Li", "2c", 0, 0.5, 0.25], ["U", "2b", 0, 0, 0.5], ["Pu", "2d", 0, 0.5, 0.75], ["F", "8g", 0.1575, 0.2291, 0.3305], ["F", "8g", 0.154, 0.7305, 0.9177]], "relaxed_in": "r²SCAN+U (U = 1 eV on uranium)", "starting_structure": "a calculated one from the Alexandria database"}, "values": {"electron_mass_mₑ": "over 50", "electron_masses_by_direction_mₑ": {"in the ab plane": "over 50", "along c": "over 50"}, "electron_density_of_states_mass_mₑ": 30, "effective_density_of_conduction_states_at_300_K_per_cm3": 4.2e+21, "distance_to_the_next_conduction_band_of_its_spin_eV": 0.19, "hole_mass_mₑ": "over 50", "hole_masses_by_direction_mₑ": {"in the ab plane": "over 50", "along c": "over 50"}, "hole_density_of_states_mass_mₑ": 34, "effective_density_of_valence_states_at_300_K_per_cm3": 5e+21, "distance_to_the_next_valence_band_of_its_spin_eV": 0.04}, "ground_state": {"method": "r²SCAN+U", "program": "dft", "energy_above_hull_meV_per_atom": 47, "magnetic_order": "antiferromagnetic"}, "notes_on_the_results": {"notes": ["Electrons: 1100 mₑ in the ab plane and 260 along c, with a harmonic mean of 540. Their density-of-states mass, with all bands and valleys, is 30.3 mₑ. At the edge's own wavevector, the next band of its spin lies 0.22 eV higher. Among the states within 0.1 eV of the edge, that vertical distance falls to about 0.19 eV.", "Holes: 1400 mₑ in the ab plane and 380 along c, with a harmonic mean of 730. Their density-of-states mass, with all bands and valleys, is 33.9 mₑ. At the edge's own wavevector, the next band of its spin lies 0.06 eV lower. Among the states within 0.1 eV of the edge, that vertical distance falls to about 0.04 eV.", "The gap of these bands, 0.24 eV, is well under HSE06's, 1.62, so their edges may be other states than the real ones, or have other shapes.", "The magnetic cell is twice as large as the crystal's primitive cell. That folds the bands, so the next band can be the same one, brought from another wavevector.", "The remaining notes are on the crystal's structure and ground state.", "An order of the f orbitals shifts atoms by up to 0.03 Å, which is averaged out in the structure that is given."], "on_the_method": {"known_error": "We have no test on magnets or on bands as narrow as its electrons' and holes', whose masses depend strongly on the functional and the U, and whose real carriers often hop as small polarons."}}, "run_times": {"this_property": ["r²SCAN+U single point with band energies, 4 runs (24 atoms, 140 k-points, spin-polarised): from 19 min (bands at 86 k-points) to 41 min (bands at 320 k-points) on 16 vCPUs (Intel Xeon), summing to 2.3 h.", "BoltzTraP2, band interpolation and Boltzmann transport (24 atoms, 10 bands, 86 irreducible k-points): 4 s on 4 vCPUs (AMD EPYC).", "Together these used 36 vCPU-hours."]}}